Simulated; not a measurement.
{"material": "amorphous H₃₅Si₃₀N₂₅O₁₀ at 2.206 g/cm³", "nominal_atomic_percent": {"H": 35.0, "N": 25.0, "O": 10.0, "Si": 30.0}, "how_its_cells_were_made": "Learned potentials (NEPs) cooled 6 melts of about 132 atoms (starting temperature 3500 to 4000 K) at 7.6 to 35 K/ps, at the stated density. Of several coolings of each, the amorphous one of lowest energy was annealed by the learned potential PET-MAD. The amorphous ones were 6 from the NEP fitted to PBEsol. VASP, in r²SCAN+rVV10 without spin, then relaxed each glass's atoms at 0 K. Springs hindered gas molecules from forming while it was hot, and O from bonding to C or H. The density is an input. So fast a quench leaves far more dangling bonds than a real film has, and the composition may really crystallise or unmix.", "remarks": ["Some of these results are doubtful; see the notes after them."], "cell": "Number 3 of 6. One cell's values scatter about the glass's.", "atoms_in_the_cell": {"H": 47, "N": 33, "O": 14, "Si": 40}, "structure": {"method": "A learned potential's quench, last relaxed in r²SCAN+rVV10 by our DFT code.", "cubic_cell_side_angstrom": 11.181, "positions_angstrom": {"H": [[0.48, 7.39, 9.71], [10.21, 3.64, 8.83], [3.82, 5.44, 10.79], [6.93, 0.9, 8.52], [1.37, 4.21, 8.61], [4.94, 4.42, 1.51], [1.29, 7.24, 2.89], [4.63, 10.83, 8.77], [3.88, 4.54, 7.98], [6.16, 10.04, 9.6], [8.87, 0.45, 10.83], [2.64, 10.85, 1.24], [10.01, 5.64, 9.73], [7.41, 10.17, 6.88], [9.2, 1.7, 9.66], [3.42, 8.56, 1.32], [0.35, 8.78, 0.44], [10.12, 7.47, 3.35], [10.12, 10.9, 8.39], [11.16, 2.93, 10.88], [5.97, 6.48, 0.83], [4.82, 6.19, 8.24], [0.66, 0.13, 11.03], [9.13, 6.3, 5.35], [8.21, 8.39, 2.77], [0.19, 6.07, 7.57], [8.52, 5.2, 2.52], [7.34, 7.46, 6.67], [4.59, 1.3, 1.98], [10.11, 6.1, 0.61], [1.26, 11.16, 3.05], [8.64, 8.6, 8.57], [1.97, 7.09, 0.22], [0.17, 6.97, 5.31], [4.23, 10.09, 10.78], [1.04, 5.17, 10.28], [3.08, 7.2, 9.61], [6.33, 5.19, 6.97], [3.95, 4.92, 5.59], [11.11, 9.71, 9.71], [2.08, 0.48, 10.11], [2.4, 9.41, 4.51], [11.04, 3.83, 6.71], [8.63, 8.27, 10.92], [9.57, 9.62, 4.5], [2.0, 9.3, 10.68], [0.42, 4.52, 3.31]], "N": [[9.28, 1.23, 4.3], [9.32, 7.94, 8.93], [6.24, 10.41, 1.58], [8.09, 11.0, 10.71], [7.4, 5.96, 9.9], [9.54, 2.28, 1.67], [0.66, 1.7, 8.23], [7.79, 8.35, 0.32], [2.77, 3.45, 3.8], [11.12, 0.4, 0.51], [10.93, 6.11, 1.2], [6.74, 6.14, 4.46], [0.55, 8.61, 7.4], [11.06, 8.89, 1.33], [7.17, 1.75, 2.13], [6.95, 1.28, 5.61], [8.01, 3.77, 5.54], [4.05, 8.56, 7.62], [2.32, 3.03, 6.54], [6.87, 9.97, 4.32], [2.3, 9.14, 5.48], [9.37, 1.83, 7.06], [3.56, 2.06, 8.8], [0.04, 11.08, 6.05], [5.63, 3.56, 4.15], [5.64, 1.21, 10.8], [8.98, 10.64, 2.04], [2.39, 10.84, 7.62], [7.9, 4.41, 2.66], [2.24, 4.86, 1.46], [4.87, 10.77, 6.15], [7.65, 3.51, 8.48], [0.27, 11.0, 3.22]], "O": [[0.53, 2.19, 4.7], [5.53, 8.12, 2.85], [4.31, 5.78, 3.31], [4.34, 10.47, 3.52], [5.45, 3.78, 9.88], [1.07, 2.47, 1.93], [7.75, 3.6, 0.02], [5.48, 7.89, 9.98], [2.65, 0.85, 4.81], [3.54, 2.89, 0.16], [4.56, 7.61, 5.17], [8.78, 5.61, 7.53], [2.39, 6.69, 6.52], [5.02, 2.75, 6.61]], "Si": [[1.55, 3.85, 2.64], [11.13, 7.44, 2.27], [3.71, 4.44, 0.7], [5.86, 0.93, 1.34], [4.03, 10.27, 7.57], [11.04, 2.08, 0.9], [8.29, 8.98, 4.12], [4.56, 2.4, 10.18], [3.74, 3.18, 7.48], [1.26, 5.81, 0.4], [10.69, 10.49, 1.76], [4.2, 0.37, 4.75], [1.27, 9.98, 6.59], [3.37, 7.95, 6.16], [10.98, 8.46, 8.95], [8.88, 6.28, 9.02], [6.58, 10.79, 5.82], [6.63, 7.19, 10.91], [2.11, 2.39, 4.99], [3.09, 9.69, 0.43], [0.93, 3.28, 7.55], [6.69, 0.21, 9.8], [8.06, 3.13, 1.53], [5.56, 2.17, 5.17], [5.72, 9.72, 3.06], [7.01, 4.24, 9.9], [5.31, 6.91, 3.92], [8.47, 2.06, 5.6], [7.79, 10.0, 0.89], [7.91, 7.12, 5.34], [10.92, 0.74, 4.55], [4.13, 4.43, 4.22], [8.71, 1.07, 2.64], [10.63, 0.73, 7.44], [4.34, 7.42, 8.89], [7.1, 4.47, 4.18], [2.17, 0.97, 8.72], [0.78, 7.05, 6.65], [9.13, 2.67, 8.57], [7.63, 4.52, 7.07]]}}, "density": {"method": "It's an input.", "g_per_cm3": 2.21}, "pressure": {"method": "The static pressure at that density, in r²SCAN+rVV10 by our DFT code.", "known_error": "It was within 1.5 GPa of VASP's in 19 films. It depends on the quench, and isn't a prediction of a deposited film's stress.", "gpa": 2.1}, "thermal_conductivity": {"method": "Calculated by the harmonic theory of Allen and Feldman, in r²SCAN+rVV10 without spin, by our plane-wave PAW DFT code. That relaxed the cell's atoms again at its volume, to 0.003 eV/Å, and found its force constants by perturbation theory, at 500 eV and the k-point (¼, ¼, ¼). They were interpolated to 4×4×4 wavevectors, with the long-ranged forces of the Born charges. A mode's diffusivity sums its couplings to the others by the heat flux, and we gave that sum's delta function a Gaussian's standard deviation of 1.8 meV, which is four spacings of the lower half of the modes. The modes have Bose–Einstein statistics, and the structure is frozen at every temperature. Anharmonicity, the long free paths of sound waves, any electrons' heat and a film's interfaces are left out.", "known_error": "It failed its check, and can read far too low. For 17 films of silicon nitride, silicon and carbon at room temperature, it gave a median 0.7 of the measured value, and 0.4 to 1.0 for eight in ten. It told them apart no better than one constant does. Hydrogenated silicon came out at a third of the measured value, and a bulk diamond-like carbon at under a tenth. Three carbon films read 0.8 to 1.5 at room temperature, and 0.4 to 0.9 at 100 K.", "at_300_k_w_per_m_k": 0.734, "along_x_y_and_z_at_300_k_w_per_m_k": [0.736, 0.782, 0.684], "by_temperature_w_per_m_k": {"100 K": 0.339, "150 K": 0.485, "200 K": 0.59, "250 K": 0.67, "300 K": 0.734, "400 K": 0.825, "500 K": 0.883, "600 K": 0.922}}, "dielectric_response": {"method": "Perturbation theory in r²SCAN+rVV10 by our DFT code, on a shifted 2×2×2 mesh, with the ions' part from the harmonic modes at Γ. One soft mode can dominate that part in a cell.", "known_error": "These weren't checked against measurements, and defect levels in a quenched cell's gap can inflate them. In 16 cells the electronic constant was a median 7% above that of a method in VASP, and the static one 11%.", "electronic_dielectric_constant": 3.22, "static_dielectric_constant": 5.42, "mean_born_charges_e": {"H": -0.26, "N": -2.16, "O": -1.9, "Si": 2.76}}, "notes_on_the_results": {"remarks": ["The cells together hold free molecules, which a real film might lose: 1 H4Si."]}, "run_times": ["r²SCAN+rVV10 relaxation, perturbation theory with a field and Allen–Feldman sums in our DFT code (134 atoms): 796 s on 16 vCPUs (AMD EPYC)."]}